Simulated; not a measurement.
{"formula": "Hf4CuGa3", "space_group": "Pmm2", "property": "plasma frequency and Fermi velocity", "method": {"name": "r²SCAN", "program": "The DFT code and BoltzTraP2 26.3.1", "known_error": "In our tests on 28 metals, its plasma frequencies missed the measured ones by 13% in the median and were mostly too high, most of all in the magnets Fe and FeSn, at 1.7 and 2.6 times the measured."}, "notes": ["BoltzTraP2 interpolated the bands from 1565 irreducible k-points. The sums over the Fermi surface are at 300 K, without spin–orbit coupling. The plasma frequency is Drude's, unscreened. All electrons are taken to have one mean free path λ, which isn't calculated. Correlations that make electrons heavier are left out."], "values": {"plasma_frequency_eV": 3.8, "rms_fermi_velocity_1e5_m_per_s": 3.78, "resistivity_times_mean_free_path_1e-16_ohm_m2": 13.3, "lowest_plasma_frequency_eV": 2.73, "highest_plasma_frequency_eV": 4.84, "resistivity_times_mean_free_path_along_best_axis_1e-16_ohm_m2": 8.32, "resistivity_times_mean_free_path_along_worst_axis_1e-16_ohm_m2": 25.3}, "structure": {"cell": {"a": 3.807, "b": 3.782, "c": 10.09}, "sites": [["Hf", "1a", 0, 0, 0], ["Hf", "1b", 0, 0.5, 0.2957], ["Hf", "1c", 0.5, 0, 0.5043], ["Hf", "1d", 0.5, 0.5, 0.7925], ["Cu", "1a", 0, 0, 0.7281], ["Ga", "1b", 0, 0.5, 0.5721], ["Ga", "1c", 0.5, 0, 0.2286], ["Ga", "1d", 0.5, 0.5, 0.0684]], "relaxed_in": "r²SCAN", "starting_structure": "a calculated one from the Alexandria database"}, "ground_state": {"method": "r²SCAN", "program": "dft", "energy_above_hull_meV_per_atom": 47, "magnetic_order": "none"}, "notes_on_the_results": {"notes": ["The plasma frequency is 4.84 eV along b, 3.54 along a and 2.73 along c, with a root mean square of 3.80. On their own k-mesh, these sums have 0.70 states per eV and atom at the Fermi level.", "The resistivity times λ is 8.32 × 10⁻¹⁶ Ω m² along b, 15.2 along a and 25.3 along c, with a harmonic mean of 13.3."]}, "run_times": {"this_property": ["r²SCAN single point with band energies (8 atoms, 280 k-points, bands at 100 k-points): 31 s on 4 vCPUs (AMD EPYC).", "r²SCAN single point with band energies, 6 runs (8 atoms, 280 k-points): from 16 s (bands at 320 k-points) to 51 s (bands at 1,565 k-points) on 16 vCPUs, summing to 2.9 min.", "BoltzTraP2, band interpolation and Boltzmann transport, 4 runs (8 atoms, 7 bands): from 4 s (100 irreducible k-points) to 18 s (1,565 irreducible k-points) on 4 vCPUs (Intel Xeon), summing to 34 s.", "Together these used 50 vCPU-minutes."]}}